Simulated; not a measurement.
{"formula": "FeRu4Ga3", "space_group": "I4/mmm", "property": "electric field gradients and quadrupole couplings", "method": {"name": "r²SCAN", "program": "dft", "known_error": "In our tests on 74 crystals, none a known magnet or with a U, 83 quadrupole couplings lay typically 10% from the measured ones, but small ones can be far off, and in four salts with nearly degenerate d orbitals Fe's Mössbauer splittings were mostly 1.6 to 3 times too large."}, "notes": ["The gradients are for atoms at rest. Vzz is the tensor's principal value of largest size. A coupling is the size of eQVzz/h, for the isotope's tabulated quadrupole moment Q (Stone, IAEA, INDC(NDS)-0833, 2021). A site's number counts its element's sites in the structure's order.", "The remaining notes are on the crystal's structure and ground state.", "r²SCAN can give a metal moments that are too large, or that the real one lacks, and can choose the wrong order."], "caution": "Some of these results are doubtful; see the notes after them.", "structure": {"cell": {"a": 4.218, "c": 11.968}, "sites": [["Fe", "2a", 0, 0, 0], ["Ru", "8g", 0, 0.5, 0.1239], ["Ga", "2b", 0, 0, 0.5], ["Ga", "4e", 0, 0, 0.2494]], "relaxed_in": "r²SCAN", "starting_structure": "a guess, made by putting other elements into another crystal's structure, and relaxing or resizing it with learned potentials"}, "values": {"sites": {"Fe": {"Vzz_1e21_V_per_m2": 0.55, "asymmetry": 0.5}, "Ru": {"Vzz_1e21_V_per_m2": 2.42, "asymmetry": 0.09, "isotope": "101Ru", "quadrupole_coupling_size_MHz": 26.9, "highest_NQR_line_MHz": 8.06}, "Ga1": {"Vzz_1e21_V_per_m2": 1.73, "asymmetry": 0.03, "Vzz_axis": "along c", "isotope": "69Ga", "quadrupole_coupling_size_MHz": 7.15, "highest_NQR_line_MHz": 3.57}, "Ga2": {"Vzz_1e21_V_per_m2": -1.12, "asymmetry": 0.01, "Vzz_axis": "along c", "isotope": "69Ga", "quadrupole_coupling_size_MHz": 4.64, "highest_NQR_line_MHz": 2.32}}}, "ground_state": {"method": "r²SCAN", "program": "dft", "energy_above_hull_meV_per_atom": 0, "magnetic_order": "antiferromagnetic"}, "notes_on_the_results": {"notes": ["By Löwdin's projections, Ga1's p orbital along the axis of Vzz holds 0.71 electrons, and the two across it 0.82 each on average; Ga2's p orbital along the axis of Vzz holds 0.79 electrons, and the two across it 0.73 each on average. These counts move charge from anions to cations, so they compare only between sites with like neighbours, and to about 0.03 electron. In our tests an imbalance of under 0.2 electron followed the gradient poorly.", "At Fe and Ru, a coarser mesh of k-points may change the gradient by up to a quarter, or by 0.04 × 10²¹ V/m² where it is small.", "The gradients are those of the magnetic state, whose order, uneven filling of the orbitals or slight distortion can give a site a gradient or an asymmetry that the structure's symmetry forbids. Where it makes a site's atoms differ, the largest is given. Vzz runs from +2.01 to +2.42 at Ru. An NQR line leaves out the hyperfine field of that order, which would split it."]}, "run_times": {"this_property": ["r²SCAN single point with electric field gradients, 2 runs (16 atoms, spin-polarised): 48 s (480 k-points) and 1.8 min (972 k-points) on 16 vCPUs (AMD EPYC).", "r²SCAN single point (16 atoms, 480 k-points, spin-polarised): 70 s on 16 vCPUs (AMD EPYC).", "Together these used 59 vCPU-minutes."]}}